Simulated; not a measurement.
{"formula": "Cs2Li2GeO4", "space_group": "P-1", "property": "surface energy and band edges", "of": {"face": "(0 1 0)", "termination": "CsO, with Li at 0.23 Å beneath it as cut"}, "method": {"name": "r²SCAN on a slab, with HSE06 for the band edges that are marked so", "program": "dft", "known_error": "In our tests on ten faces, ionisation energies were on average 0.4 eV off in HSE06 and 0.8 in r²SCAN, and up to 1.1 and 1.7 too low (MgO), and seven faces' affinities 0.3 and 0.4 eV off on average, and up to 0.9 and 1.2; the surface energy is untested."}, "notes": ["The cut breaks 15.4 Cs–O (2.93 to 3.29 Å) and 3.8 Li–O (1.98 Å) bonds per nm², besides 3.8 Cs–O (3.81 Å) contacts, for the two new faces together.", "The slab is bare and stoichiometric. A learned potential (PET-OMat) chose its cut and starting positions, from which r²SCAN relaxed it, with its middle held. A reconstruction may have been missed.", "The remaining notes are on the crystal's structure and ground state.", "The gap in r²SCAN is typically 20 to 30% too narrow, by our tests."], "caution": "Some of these results are doubtful; see the notes after them.", "values": {"surface_energy_J_per_m2": 0.37, "ionisation_energy_eV": 3.4, "electron_affinity_eV": -0.98, "ionisation_energy_hse06_eV": 4.15, "electron_affinity_hse06_eV": -1.17, "tensile_surface_stress_averaged_over_directions_N_per_m": 0.4, "outer_atoms_move_out_from_slab_middle_A": {"Cs": -0.41, "O": -0.07}}, "structure": {"cell": {"a": 5.678, "b": 5.825, "c": 9.434, "alpha": 84.25, "beta": 76.22, "gamma": 86.99}, "sites": [["Cs", "2i", 0.0174, 0.1487, 0.2875], ["Cs", "2i", 0.2859, 0.7306, 0.016], ["Li", "2i", 0.1946, 0.5866, 0.4215], ["Li", "2i", 0.4322, 0.1835, 0.4397], ["Ge", "2i", 0.3615, 0.3182, 0.7054], ["O", "2i", 0.1426, 0.3599, 0.5958], ["O", "2i", 0.2353, 0.2006, 0.8826], ["O", "2i", 0.4063, 0.8608, 0.3988], ["O", "2i", 0.4811, 0.4291, 0.2902]], "relaxed_in": "r²SCAN", "starting_structure": "a measured one from the Crystallography Open Database", "slab": {"atoms": 54, "thickness_A": 17.4, "surface_cell": {"a": 5.68, "b": 9.43, "gamma": 103.8}}}, "ground_state": {"method": "r²SCAN", "program": "dft", "energy_above_hull_meV_per_atom": 0, "magnetic_order": "none"}, "notes_on_the_results": {"notes": ["Relaxing moves Cs atoms by up to 2.0 Å, so the values are of a face that has rearranged, and may no longer end as it was cut.", "The slab's lowest empty level lies 1.3 eV below the crystal's conduction band. It isn't counted as a state of the face, since it is bound by under 0.7 eV, if at all, and so probably spreads into the vacuum."]}, "run_times": {"this_property": ["The learned potential PET-OMat, first guess at the structure, which DFT may not use (18 atoms): 11 s on 4 vCPUs (Intel Xeon).", "The learned potential PET-OMat, screening and relaxations of candidate slabs, 3 runs (at most 128 atoms): from 84 s (1 face) to 13 min (16 faces) on 16 vCPUs (AMD EPYC), summing to 16 min.", "r²SCAN relaxation in a fixed cell, 5 runs (cell with vacuum): from 11 s (54 atoms, 9 k-points, 2 steps) to 53 s (54 atoms, 6 k-points, 4 steps) on 16 vCPUs, summing to 2.1 min.", "r²SCAN relaxation in a fixed cell (36 atoms, 6 k-points, cell with vacuum, 6 steps): 4 s on one H100 GPU.", "r²SCAN single point, 6 runs: from 11 s (18 atoms, 48 k-points) to 60 s (36 atoms, 12 k-points, cell with vacuum) on 4 vCPUs, summing to 3.6 min.", "r²SCAN single point, 6 runs (cell with vacuum): from 12 s (54 atoms, 12 k-points) to 32 s (54 atoms, 16 k-points) on 16 vCPUs, summing to 1.8 min.", "r²SCAN single point with band energies, 3 runs (54 atoms, cell with vacuum): from 36 s to 56 s (both of those: 12 k-points, bands at 22 k-points) on 16 vCPUs, summing to 2.2 min.", "r²SCAN single point with band energies, 2 runs (18 atoms, 24 k-points, bands at 1 k-point): 13 s each on 4 vCPUs (Intel Xeon).", "HSE06 single point, 4 runs: from 8 s (18 atoms, 24 k-points) to 78 s (36 atoms, 9 k-points, cell with vacuum) on 16 vCPUs, summing to 2.7 min.", "Together these used 7.0 vCPU-hours and 4 s of an H100.", "These runs were for 3 cuts of its faces together."]}}